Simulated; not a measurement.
{"formula": "Cs2MnF5", "space_group": "P4/mmm", "property": "refractive index and optical absorption", "method": {"name": "r²SCAN+U by independent particles, moved to HSE06's gap, without excitons, local fields, phonons or spin–orbit coupling", "program": "dft", "known_error": "We have no test on magnets, and in our tests on 54 other crystals with direct gaps over 1.2 eV, it missed the refractive index measured below the gap by 3% on average."}, "notes": ["In a magnet one shift for all transitions is crude, and those within an ion's own shell, which colour many such crystals, are missing.", "The onsets share the error of HSE06's gap. In our tests on 44 magnetic insulators of 3d metals, HSE06 missed the measured gap, mostly an edge of absorption, by 0.7 eV on average, and was usually too wide.", "The remaining notes are on the crystal's structure and ground state.", "In our tests on five chlorides and bromides, the gap in r²SCAN with a U was up to 1.5 eV too narrow. We have tested no fluoride, whose gap may be several eV too narrow.", "r²SCAN+U can choose the wrong magnetic order, or give one to a crystal that really has none."], "values": {"refractive_index_at_long_wavelengths": 1.47, "electronic_permittivity": 2.17, "refractive_index_at_589_nm": 1.48, "refractive_index_at_589_nm_by_polarisation": {"across c": 1.5, "along c": 1.46}, "birefringence_at_long_wavelengths": 0.036, "birefringence_at_589_nm": 0.038, "abbe_number": 65, "onset_of_direct_absorption_at_1_per_μm_eV": 6.39, "onset_above_band_gap_eV": 2.22, "onset_of_direct_absorption_at_10_per_μm_eV": 6.87, "direct_absorption_at_589_nm_per_μm": 0, "efficiency_of_an_ideal_solar_cell_0.5_μm_thick_by_direct_absorption_percent": 0.0}, "structure": {"cell": {"a": 6.382, "c": 4.268}, "sites": [["Cs", "2e", 0, 0.5, 0.5], ["Mn", "1a", 0, 0, 0], ["F", "1b", 0, 0, 0.5], ["F", "4j", 0.2068, 0.2068, 0]], "relaxed_in": "r²SCAN+U (U = 1.7 eV on Mn)", "starting_structure": "a calculated one from the Materials Project"}, "ground_state": {"method": "r²SCAN+U", "program": "dft", "energy_above_hull_meV_per_atom": 0, "magnetic_order": "antiferromagnetic"}, "notes_on_the_results": {"notes": ["Every transition is moved up by 1.80 eV, which makes the least direct gap 4.19 eV, as in HSE06. The band gap in HSE06 is 4.16 eV, and without phonons nothing is absorbed between the two.", "The transition across r²SCAN+U's least direct gap is forbidden or nearly so: its Kane energy 2|p|²/m is under 0.01 eV. No transition at that point up to 3.0 eV higher has a mean Kane energy of 1 eV.", "Direct absorption that is under 1 per μm, but can still matter in a thick piece, begins at the least direct gap of 4.19 eV.", "Some polarisation reaches 1 per μm at 6.25 eV, and at 6.99 eV all of them do, a spread of 0.74 eV. By axis, it is first reached at 6.25 eV across c and 6.99 eV along c. In between, the strongest absorption falls back to 0.63 per μm, at 6.34 eV.", "Up to 11 eV, the mean ε₂, smoothed, has 5 peaks, of which the lowest in energy and the most prominent are 1.1 at 7.1 eV, 2.7 at 8.0 eV, 1.1 at 9.0 eV and 1.7 at 10.6 eV.", "The remaining notes are on the crystal's structure and ground state.", "An estimate puts this formula's other structure higher. It rests on a stored DFT result in the DFT code's r²SCAN+U+rVV10, shifted by a fit to the scale of the DFT code's r²SCAN+U. Only the shift depends on a structure that a learned potential relaxed."]}, "run_times": {"this_property": ["HSE06 single point with band energies (16 atoms, 3×3×3 k-mesh, bands at 5 k-points, spin-polarised): 36 s on 16 vCPUs (AMD EPYC).", "r²SCAN+U single point with independent-particle optics (16 atoms, 5×5×5 k-mesh, 76 empty bands, spin-polarised): 18 min on 4 vCPUs (AMD EPYC).", "r²SCAN+U single point with independent-particle optics (16 atoms, 5×5×5 k-mesh, 1 k-point for the optics, 37 empty bands, spin-polarised): 16 s on 16 vCPUs (AMD EPYC).", "Together these used 87 vCPU-minutes."]}}